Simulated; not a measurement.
{"formula": "SiC", "crystal": "4H-SiC", "space_group": "P6_3mc", "property": "how much a point defect lowers the lattice thermal conductivity", "of": {"defect": "Cr on Si's site", "site": "2b (0.3333, 0.6667, 0.25)", "charge": -1, "unpaired_electrons": 3, "guest's_distance_from_that_site_in_r²SCAN_Å": 0.01, "masses_amu": {"Cr": 52.0, "Si": 28.1}, "1e20_per_cm3_as_percent_of_the_atoms": 0.1}, "series": ["Defects on Si's site in 4H-SiC, at a charge of −1, as scatterers of heat", "Cr on Si's site in 4H-SiC, at each charge, as a scatterer of heat", "Cr on Si's site in different crystals, at a charge of −1, as a scatterer of heat"], "method": {"programs": "VASP 6.6.1 for the forces, phono3py 4.13 for three-phonon scattering and the Boltzmann equation, FourPhonon 1.3 for four-phonon scattering, and our own scripts for the sum over the three lowest branches, isotope scattering (by Tamura's formula), relaxations, force constants and T-matrix", "steps": ["The defect's spin and starting structure were taken from a separate search of ours in VASP, among several structures. By that search's energies in r²SCAN, set against HSE06's band edges, this is its stable charge for Fermi levels from 2.67 to 3.14 eV above the valence-band top, in a gap of 3.14 eV.", "It was relaxed in r²SCAN in supercells of 72 and 256 sites, and from r²SCAN's structure in HSE06 and in PBEsol in 72, each at that method's own lattice constants, in a uniform background charge, with its spin held. Since one k-point can distort a defect in the small supercell, r²SCAN relaxed it there with 3 symmetric ones, and the force that one alone then leaves was taken out of the other two methods' relaxations. Its distances and stretching constants are given for the large supercell in r²SCAN, and for the small one in the other two.", "In each of those, force constants were calculated for the guest and its first neighbours, and for any far-moved or spin-bearing atoms and their neighbours, by moves of ±0.02 Å, with symmetry used for equivalent atoms. In r²SCAN's small supercell that was done for the nearest 17 atoms, out to about the second neighbours, and every method takes the outer ones' part from there. HSE06 and PBEsol take the change from the small supercell to the large one from r²SCAN. Further out, to about 8 Å, the change in the force constants comes from the defect's strain and the pure crystal's third-order constants.", "Each phonon's rate of scattering is the T-matrix's, which holds to all orders for one defect in an endless crystal (after Mingo and others, 2010). It's averaged over the defect's orientations, multiplied by the concentration, and added to the phonon's other rates. A rate that is given for a frequency is a weighted mean over the phonons within about 12% of it, each scaled to it as the fourth power (or within about 20% and as the square, for the pure crystal's). So near a sharp resonance it can be far from the rate at that very frequency. Mass and bonds interfere, so their separate parts don't add up to the whole. A resonance here is a frequency at which one scattering channel's phase shift rises through an odd multiple of π/2, where that channel scatters as strongly as it can. It may be sharp or very broad, and is counted only if the shift goes on by at least 0.1π before it falls back. The shifts are found with the crystal's spectrum smoothed over about 0.2% of its highest frequency, so a resonance that needs a sharper feature of that spectrum, such as a flat band's edge, isn't counted. In 200 tests on coarser grids of frequencies and wavevectors, 96% gave the same result within 3%. In the others the lowest resonance moved by up to 60%, or was found on only one grid.", "The pure crystal was relaxed in each method, at 0 K and with no thermal expansion. HSE06's was relaxed in r²SCAN with the hybrid's change in the forces and stress added, as found in a supercell of 72 atoms.", "Its harmonic force constants come from moving each atom by ±0.02 Å, in r²SCAN in a supercell of 256 atoms. HSE06's and PBEsol's are those, plus the method's own difference from r²SCAN in 72 atoms. Each supercell has one k-point, away from Γ, and a cutoff of 420 eV. The dipoles' long-range part has VASP's Born charges in PBEsol, and the electronic permittivity in r²SCAN from our DFT code. It's multiplied by 1.02 in HSE06 and 0.92 in PBEsol, as fitted to their distant force constants.", "Its third- and fourth-order constants were fitted to the forces in small, randomly shaken supercells, in r²SCAN and in PBEsol. HSE06 has no fit of its own. It takes r²SCAN's, with the third order multiplied by 1.03, the ratio of the two methods' cubic forces in one shaken supercell.", "The conductivity is the lattice's alone, with three-phonon, four-phonon and natural isotope scattering, and is a mean over directions unless one is named. Relaxation times were summed over a mesh of 3,703 wavevectors, except in the three lowest branches, which our own script summed over 6,000 distinct ones that crowd towards Γ. There the three- and four-phonon rates are interpolated, with the three-phonon ones near Γ calculated on meshes two and four times as fine. For longer waves than were calculated, both are taken to fall as the square of the frequency. What the full solution of the Boltzmann equation adds to the relaxation times' result was taken from a mesh of 1,125 wavevectors, and the tunnelling between branches was added."], "known_error": "This method missed our pass mark against measurements at 300 K. For 11 impurities that give few free carriers, r²SCAN's added thermal resistivity is typically off by a factor of 1.6, either way, where the mark was 1.5. The worst three are off by 2.5 to 3, and the conductivity itself typically by 22%. Of 21 pairs of their samples that differ clearly, 15 are in the right order. A twelfth impurity gave no result. It's much worse for dopants that give free carriers. For five in Si, 3C-SiC and GaN, the measured added resistivity is typically four times r²SCAN's, and can be far more, probably because the carriers' own scattering is left out. So these values aren't those of a crystal with that many free carriers. The change in the force constants is cut off beyond the nearest atoms, in every method alike. Against r²SCAN's own forces for a frozen sound wave, on ten dopants, that put the bonds' part of the scattering off by about 10% in the middle of the acoustic band, and by a typical factor of 1.5 (2.7 at worst) at the lowest frequencies tested, either way. Against published calculations of 12 defects, r²SCAN's added resistivity is within 40% for nine. For three shallow dopants it's about two to four times smaller than theirs, which we haven't explained."}, "results": {"r²SCAN": {"mean_conductivity_at_300_K_without_free_carriers_W_per_m_K": {"pure": 412, "1e17 per cm³": 409, "1e18 per cm³": 387, "1e19 per cm³": 290, "1e20 per cm³": 137, "1e21 per cm³": 42.2}, "defects_per_cm3_that_lower_it_by": {"a tenth": 1.8e+18, "half": 3.5e+19}, "with_1e20_defects_per_cm3": {"fall_at_300_K_percent": 67, "added_thermal_resistivity_at_300_K_m_K_per_kW": 4.9, "conductivity_at_300_K_with_part_of_the_scattering_W_per_m_K": {"the change of mass alone": 285, "the change of the bonds alone": 150}, "other_conductivities_W_per_m_K": {"across c, at 300 K": {"pure": 438, "with_defects": 141}, "along c, at 300 K": {"pure": 361, "with_defects": 128}, "at 200 K": {"pure": 898, "with_defects": 205}, "at 400 K": {"pure": 260, "with_defects": 106}, "at 600 K": {"pure": 150, "with_defects": 76.4}, "with boundaries that limit free paths to 20 nm, at 300 K": {"pure": 32.1, "with_defects": 23.6}, "with boundaries that limit free paths to 100 nm, at 300 K": {"pure": 93.8, "with_defects": 46.3}, "with boundaries that limit free paths to 1000 nm, at 300 K": {"pure": 233, "with_defects": 73.8}}, "below_which_half_of_the_heat_is_carried_by_relaxation_times_at_300_K": {"frequency_THz": {"pure": 5.1}, "free_path_nm": {"pure": 700}}, "mean_scattering_rates_of_phonons_at_300_K_per_ns": {"2 THz": {"by_the_defects": 2.1, "by_their_mass_alone": 0.056, "by_their_bonds_alone": 2.0, "in_the_pure_crystal": 1.9}, "3 THz": {"by_the_defects": 14, "by_their_mass_alone": 0.32, "by_their_bonds_alone": 13, "in_the_pure_crystal": 6.6}, "4 THz": {"by_the_defects": 69, "by_their_mass_alone": 1.3, "by_their_bonds_alone": 54, "in_the_pure_crystal": 6.6}, "6 THz": {"by_the_defects": 390, "by_their_mass_alone": 14, "by_their_bonds_alone": 230, "in_the_pure_crystal": 22}, "8 THz": {"by_the_defects": 160, "by_their_mass_alone": 82, "by_their_bonds_alone": 160, "in_the_pure_crystal": 30}, "12 THz": {"by_the_defects": 90, "by_their_mass_alone": 42, "by_their_bonds_alone": 73, "in_the_pure_crystal": 100}}}, "lowest_resonance": {"frequency_THz": 5.7}, "the_guest's_neighbours": [{"to": "3 C", "distance_Å": 1.99, "stretching_constant_eV_per_Å2": 10.1}, {"to": "1 C", "distance_Å": 2.02, "stretching_constant_eV_per_Å2": 8.6}], "Si's_neighbours_in_the_pure_crystal": [{"to": "4 C", "distance_Å": 1.89, "stretching_constant_eV_per_Å2": 10.0}], "principal_stiffnesses_against_moving_that_atom_alone_eV_per_Å2": {"Cr": [15.5, 20.4, 20.4], "Si in the pure crystal": [25.7, 26.5, 26.5]}}, "HSE06": {"no_result": "So it was tried again with LMAXFOCKAE = 4 and PRECFOCK = Normal. One of those runs didn't finish."}, "PBEsol": {"mean_conductivity_at_300_K_without_free_carriers_W_per_m_K": {"pure": 415, "1e17 per cm³": 413, "1e18 per cm³": 400, "1e19 per cm³": 322, "1e20 per cm³": 167, "1e21 per cm³": 57.5}, "defects_per_cm3_that_lower_it_by": {"a tenth": 3.3e+18, "half": 5.5e+19}, "with_1e20_defects_per_cm3": {"fall_at_300_K_percent": 60, "added_thermal_resistivity_at_300_K_m_K_per_kW": 3.6, "conductivity_at_300_K_with_part_of_the_scattering_W_per_m_K": {"the change of mass alone": 286, "the change of the bonds alone": 191}, "other_conductivities_W_per_m_K": {"across c, at 300 K": {"pure": 440, "with_defects": 170}, "along c, at 300 K": {"pure": 363, "with_defects": 160}, "at 200 K": {"pure": 888, "with_defects": 266}, "at 400 K": {"pure": 262, "with_defects": 125}, "at 600 K": {"pure": 151, "with_defects": 86.5}, "with boundaries that limit free paths to 20 nm, at 300 K": {"pure": 31.6, "with_defects": 23.3}, "with boundaries that limit free paths to 100 nm, at 300 K": {"pure": 92.0, "with_defects": 47.2}, "with boundaries that limit free paths to 1000 nm, at 300 K": {"pure": 230, "with_defects": 84.1}}, "below_which_half_of_the_heat_is_carried_by_relaxation_times_at_300_K": {"frequency_THz": {"pure": 4.9}, "free_path_nm": {"pure": 850}}, "mean_scattering_rates_of_phonons_at_300_K_per_ns": {"2 THz": {"by_the_defects": 0.81, "by_their_mass_alone": 0.065, "by_their_bonds_alone": 0.72, "in_the_pure_crystal": 2.2}, "3 THz": {"by_the_defects": 4.6, "by_their_mass_alone": 0.38, "by_their_bonds_alone": 3.8, "in_the_pure_crystal": 6.0}, "4 THz": {"by_the_defects": 19, "by_their_mass_alone": 1.5, "by_their_bonds_alone": 13, "in_the_pure_crystal": 5.8}, "6 THz": {"by_the_defects": 290, "by_their_mass_alone": 19, "by_their_bonds_alone": 88, "in_the_pure_crystal": 23}, "8 THz": {"by_the_defects": 160, "by_their_mass_alone": 73, "by_their_bonds_alone": 140, "in_the_pure_crystal": 35}, "12 THz": {"by_the_defects": 95, "by_their_mass_alone": 37, "by_their_bonds_alone": 79, "in_the_pure_crystal": 100}}}, "lowest_resonance": {"frequency_THz": 6.1}, "the_guest's_neighbours": [{"to": "3 C", "distance_Å": 1.96, "stretching_constant_eV_per_Å2": 9.8}, {"to": "1 C", "distance_Å": 1.99, "stretching_constant_eV_per_Å2": 8.4}], "Si's_neighbours_in_the_pure_crystal": [{"to": "4 C", "distance_Å": 1.89, "stretching_constant_eV_per_Å2": 10.1}], "principal_stiffnesses_against_moving_that_atom_alone_eV_per_Å2": {"Cr": [16.7, 19.2, 19.2], "Si in the pure crystal": [24.6, 25.3, 25.3]}}}, "agreement": "At 300 K, 1e20 of these defects per cm³ lower the mean conductivity by 67% in r²SCAN and 60% in PBEsol. So the methods roughly agree on the added resistivity, whose largest value is 1.36 times the smallest. Beside that of the Si that it replaces, the guest's mean stiffness is 28% lower in r²SCAN and 27% lower in PBEsol. In r²SCAN and PBEsol the change of the bonds alone scatters more than that of mass. The lowest resonance is at 5.7 THz in r²SCAN and 6.1 THz in PBEsol.", "structure": {"host": {"cell_in_Å": {"r²SCAN": {"a": 3.076, "c": 10.071}, "HSE06": {"a": 3.069, "c": 10.048}, "PBEsol": {"a": 3.079, "c": 10.08}}, "sites_in_r²SCAN": [["Si", "2a", 0.0, 0.0, 0.0], ["Si", "2b", 0.3333, 0.6667, 0.25], ["C", "2a", 0.0, 0.0, 0.1874], ["C", "2b", 0.3333, 0.6667, 0.4381]], "starting_structure": "a calculated one from the Alexandria database"}, "the_guest's_place_in_r²SCAN_as_fractions_of_the_cell": [0.336, 0.669, 0.251], "nearby_atoms_in_r²SCAN_in_Å_from_the_guest_with_x_along_a_and_y_in_the_plane_of_a_and_b": [["Cr", 0.0, 0.0, 0.0], ["C", 1.61, 0.93, -0.69], ["C", -0.01, -1.87, -0.69], ["C", -1.62, 0.93, -0.69], ["C", 0.0, -0.01, 2.02], ["Si", -1.55, 2.65, -0.02], ["Si", 3.07, 0.0, -0.02], ["Si", 1.52, 0.88, 2.52], ["Si", 1.54, 2.66, -0.02], ["Si", -0.01, -1.77, 2.52], ["Si", -1.53, 0.88, 2.52], ["Si", 1.52, -2.67, -0.02], ["Si", 1.53, 0.88, -2.53], ["Si", -3.08, 0.0, -0.01], ["Si", -1.53, -2.67, -0.01], ["Si", -0.01, -1.78, -2.53], ["Si", -1.54, 0.88, -2.53]]}, "notes": {"on all the methods": ["These values are for this defect alone, spread at random, with no clusters or precipitates. The higher concentrations may be far more than the crystal can dissolve.", "A charged defect comes with free carriers or with other defects that balance its charge, and their own scattering is left out, as is any heat that carriers conduct. For a shallow dopant, the free carriers can scatter more than the dopant does.", "The charge's pull on the ions is included only within the supercell. In 16 tests in r²SCAN, carrying it on to 11 Å by Coulomb's law typically raised the added resistivity by about 10% (from −4 to +21%), so it's probably a little low here, unless other charges screen that pull. The rates at the lowest frequencies typically rose by half, and at most nearly threefold, while some others fell. In 56 more tests it moved the lowest resonance by over 10% in about a tenth, and at most by a factor of two.", "Scattering by the defect's spin, or by its hopping between equivalent distortions, is left out.", "Spin–orbit coupling is left out.", "In r²SCAN, the added resistivity at 1e20 per cm³ changes by 4% without the finest mesh of wavevectors, by relaxation times, and by 0.43% if the second neighbours' own force constants come from the strain alone.", "In the small supercell, one k-point leaves a force of up to 0.20 eV/Å in r²SCAN on the structure that was relaxed with several. So the defect feels its periodic images strongly there, and the other methods' differences from r²SCAN are less sure.", "The pure crystal's own force constants and scattering rates were calculated once beforehand, in 392 core-hours, which the runs below leave out.", "VASP prints its BRMIX warning once in a charged cell's first, rough run, since that starts from neutral atoms' density. That one is harmless."], "on PBEsol": ["Force constants that should be equal differ from their mean by up to 1.29 eV/Å², or 5.2% of a host atom's stiffness, so they are rough.", "Its highest filled level lies only 0.11 eV below the lowest empty one of that spin. The force constants are sensitive to that gap, and phonons may also scatter by exciting the electrons, which is left out.", "Left free, it lost some of the symmetry of r²SCAN's structure in the small supercell, but gained only 11 meV by that. The single k-point lacks that symmetry too and is the likely cause, so it was relaxed again with the symmetry held, and that is the structure used."]}, "run_times": ["r²SCAN relaxation in VASP, 3 runs (72 to 256 atoms): 1,273 to 2,917 s each on 32 vCPUs (AMD EPYC).", "r²SCAN relaxation in VASP (72 atoms): 119 s on 16 vCPUs (AMD EPYC).", "r²SCAN force constants in VASP, 5 runs (72 atoms): 569 to 3,335 s each on 16 vCPUs (AMD EPYC, Intel Xeon).", "the change in the force constants, and the supercell's stability, 5 runs: 1 to 4 s each on 4 vCPUs (AMD EPYC, Intel Xeon).", "r²SCAN force constants in VASP, 3 runs (256 atoms): 5,839 to 9,433 s each on 32 vCPUs (AMD EPYC).", "the T-matrix, and the Boltzmann equation in phono3py, 2 runs: 353 to 453 s each on 16 vCPUs (AMD EPYC).", "the scattering's phase shifts, for any resonances, 2 runs: 68 to 75 s each on 16 vCPUs (AMD EPYC, Intel Xeon).", "HSE06 relaxation in VASP, 6 runs (72 atoms): 2,155 to 5,439 s each on 16 vCPUs (AMD EPYC, Intel Xeon).", "HSE06 single point, with the orbitals' phases, in VASP (72 atoms): 3,123 s on 16 vCPUs (AMD EPYC).", "HSE06 relaxation in VASP, 5 runs (72 atoms): 1,681 to 6,993 s each on 32 vCPUs (Intel Xeon).", "HSE06 single point, with the orbitals' phases, in VASP (72 atoms): 972 s on 32 vCPUs (Intel Xeon).", "force constants in VASP, with no result as it passed its time limit: 36,004 s on 32 vCPUs (Intel Xeon).", "HSE06 force constants in VASP (72 atoms): 24,790 s on 32 vCPUs (AMD EPYC).", "PBEsol relaxation in VASP, 2 runs (72 atoms): 290 to 441 s each on 16 vCPUs (AMD EPYC).", "PBEsol force constants in VASP, 2 runs (72 atoms): 761 to 1,087 s each on 16 vCPUs (AMD EPYC, Intel Xeon)."]}